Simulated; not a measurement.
{"formula": "V2S3", "space_group": "C2/c", "property": "relaxed structure and formation energy", "method": {"name": "r²SCAN", "program": "dft", "known_error": "On magnetic metals in our tests, it missed measured formation enthalpies by 0.08 eV per atom and volumes by 2% on average. Its competing phases and elements may have used any of our builds. Put on one zero, their energies agreed within 0.13 meV per atom in nine of ten, but about one magnetic run in fifty ended in another state."}, "notes": ["A learned potential took the relaxation's first steps, and DFT finished it. No distortion of lower symmetry was looked for, except any that an order of spins or orbitals brings, so the crystal may be unstable against one.", "The hull is built from a list of measured and predicted phases of these elements, in the same method. Most of those were relaxed by a learned potential and then loosely by DFT, which in a few left the potential's cell as it was.", "In our tests the cohesive energies of 22 transition metals missed by 0.4 eV per atom on average, and a compound carries its elements' errors in proportion.", "The states at the Fermi level are averaged over about 0.1 eV.", "A label such as S1 counts that element's sites, in the structure's order.", "The formation energy is relative to bcc V and orthorhombic S₈.", "Without a U, r²SCAN can turn an insulating sulfide or selenide with moments into a metal, as r²SCAN did GaV₄S₈ in our tests, though most such metals had no gap in HSE06 either.", "r²SCAN can give a metal moments that are too large, or that the real one lacks, and can choose the wrong order.", "r²SCAN's large moments on V made several metals' volumes over 5% too large in our tests."], "values": {"formation_energy_eV_per_atom": -1.209, "energy_above_hull_meV_per_atom": 28, "cohesive_energy_eV_per_atom": 4.85, "band_gap_eV": 0.0, "states_at_fermi_level_per_eV_per_atom": 0.39, "unenhanced_sommerfeld_coefficient_mJ_per_K2_per_mol_of_atoms": 0.91, "density_g_per_cm3": 3.83, "volume_Å3_per_atom": 17.18, "magnetic_order": "ferromagnetic", "kind_of_order_is_decided_in_this_method": true, "net_moment_μB_per_formula_unit": 4.0, "dimensions_of_bonding": 3, "is_polar": false, "nearest_neighbours_Å": {"V–S": 2.34}, "neighbours": {"V": "6 S at 2.34 to 2.48 Å and 2 V at 2.97 and 3.17 Å [VS₆ octahedron, angles 82 to 97°]", "S1": "4 V (2 at 2.43 and 2 at 2.44 Å)", "S2": "4 V at 2.34 to 2.48 Å"}, "lowest_mixture_of_other_formulas": [{"formula": "V5S8", "space_group": "C2/m", "share_of_atoms": 0.65, "formation_energy_eV_per_atom": -1.2, "structure_is_from": "the Materials Project"}, {"formula": "V3S4", "space_group": "C2/m", "share_of_atoms": 0.35, "formation_energy_eV_per_atom": -1.304, "structure_is_from": "the Materials Project"}], "energy_above_that_mixture_meV_per_atom": 28}, "measured": ["Measured on V2S3 (phase not stated): density 4.72 g/cm³ (294 K)."], "structure": {"cell": {"a": 10.22, "b": 6.166, "c": 6.362, "beta": 120.99}, "sites": [["V", "8f", 0.1023, 0.2447, 0.0212], ["S", "4e", 0, 0.0679, 0.25], ["S", "8f", 0.1551, 0.4075, 0.7284]], "relaxed_in": "r²SCAN", "before_relaxation": {"source": "a calculated one from the Open Quantum Materials Database", "space_group": "R-3c", "cell": {"a": 5.762, "c": 16.509}, "sites": [["V", "12c", 0, 0, 0.1669], ["S", "18e", 0.3387, 0, 0.25]]}}, "notes_on_the_results": {"notes": ["The crystal's relaxation began in space group R-3c with 10 atoms in the primitive cell, and didn't keep that symmetry.", "Through its 6 S, V shares a face with 1 V, edges with 3 V, and corners with 9 V (V–S–V 126 to 135°).", "Another structure of this formula, one from Alexandria in space group P2_1/m, lies 10 meV per atom below the crystal. That structure has a formation energy of −1.218 eV per atom and 17.2 Å³ per atom, and is listed with 10 atoms in its primitive cell. On its own mesh of k-points, that structure's gap is 0.2 eV in r²SCAN (a full calculation may find another magnetic order, and a gap that differs by about 1 eV)."]}, "run_times": {"relaxation_and_ground_state": ["The learned potential PET-OMat, first guess at the structure, which DFT may not use (10 atoms): 5 s on 4 vCPUs (AMD EPYC).", "r²SCAN single point, 6 runs (10 atoms): from 7 s (4×4×4 k-mesh, spin-polarised) to 18 s (320 k-points, spin-polarised, light settings) on 4 vCPUs (Intel Xeon), summing to 76 s.", "r²SCAN single point, 16 runs (spin-polarised): from 7 s (10 atoms, 8×8×8 k-mesh) to 48 s (20 atoms, 256 k-points) on 16 vCPUs (Intel Xeon), summing to 5.5 min.", "r²SCAN relaxation, 3 runs (spin-polarised): from 12 s (10 atoms, 320 k-points, 8 steps) to 58 s (20 atoms, 120 k-points, 7 steps) on 16 vCPUs (Intel Xeon), summing to 92 s.", "r²SCAN single point with band energies, 3 runs (10 atoms, 576 k-points, spin-polarised): from 18 s (bands at 34 k-points) to 75 s (bands at 364 k-points) on 16 vCPUs (Intel Xeon), summing to 2.0 min.", "Together these used 2.5 vCPU-hours."]}}